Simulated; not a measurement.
{"formula": "NiAlS2", "space_group": "I2_12_12_1", "property": "magnetic ground state among collinear orders", "method": {"name": "r²SCAN", "program": "dft", "known_error": "On insulators without a U in our tests, it told rightly whether a magnet has a net moment or is an antiferromagnet in 124 of 135, missed measured ordered moments by 0.4 μB on average, and gave an order to 9 of 22 that really have none. Its competing phases and elements may have used any of our builds. Put on one zero, their energies agreed within 0.13 meV per atom in nine of ten, but about one magnetic run in fifty ended in another state."}, "notes": ["The moments are spins alone, and a site's is that within a sphere whose radius is about 0.4 of its atom's shortest bond.", "A label such as S1 counts that element's sites, in the structure's order.", "r²SCAN's large moments can open a gap in a chalcogenide or pnictide of Fe, Co or Ni that is really a metal, as FeSe is, though a real gap may also be over twice as wide."], "caution": "Some of these results are doubtful; see the notes after them.", "structure": {"cell": {"a": 5.114, "b": 5.395, "c": 10.299}, "sites": [["Ni", "4c", 0, 0.25, 0.112], ["Al", "4c", 0, 0.25, 0.6289], ["S", "4a", 0.7606, 0, 0.25], ["S", "4b", 0.25, 0.9901, 0]], "relaxed_in": "r²SCAN", "starting_structure": "a calculated one from the Alexandria database"}, "values": {"magnetic_order": "ferromagnetic", "kind_of_order_is_decided_in_this_method": true, "net_moment_μB_per_formula_unit": 1.0, "magnetisation_T": 0.16, "site_moments_μB": {"Ni": 0.91, "S1": 0.06, "S2": 0.04}, "list_of_orders_from_another_structure_or_filling": [{"order": "parallel spins", "energy_meV_per_magnetic_atom": 0}, {"order": "spins opposed in 1/4 of the Ni–Ni pairs at 3.67 Å and half at 5.29 Å", "energy_meV_per_magnetic_atom": 2.8}, {"order": "spins opposed in half of the Ni–Ni pairs at 3.67 Å and none at 5.29 Å", "energy_meV_per_magnetic_atom": 17.2}, {"order": "spins opposed in half of the Ni–Ni pairs at 3.67 Å and half at 5.29 Å", "energy_meV_per_magnetic_atom": 24}, {"order": "spins opposed in all of the Ni–Ni pairs at 3.67 Å and none at 5.29 Å", "energy_meV_per_magnetic_atom": 66}]}, "ground_state": {"method": "r²SCAN", "program": "dft", "energy_above_hull_meV_per_atom": 52}, "notes_on_the_results": {"notes": ["By their coarse meshes of k-points, the list's energies can be several meV off.", "The runs in the list of orders had another structure, spin state or filling of the orbitals than the ground state, so their energies don't measure the coupling of its spins.", "The crystal's relaxation began in space group I-42d with 8 atoms in the primitive cell, and didn't keep that symmetry.", "This is the lowest state found from eight collinear starts. The list's distances and energies, per Ni, are from rougher runs with fewer k-points, on the structure to which parallel spins first relaxed. With the two compared states relaxed and with the full k-points, the best other state lies 5.1 meV per Ni higher. The list leaves out further states, from +25 up.", "Parallel spins gain 52 meV per Ni by a distortion that changes the crystal's symmetry, to which an opposed order led, and the comparison allows for that."]}}